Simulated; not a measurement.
{"formula": "CsRbThCl6", "space_group": "P-31c", "property": "band gap", "method": {"name": "HSE06, without phonons or spin–orbit coupling, but for the values that name the coupling", "program": "dft"}, "notes": ["HSE06's band edges were sought on its k-mesh, at points where the ground state's bands lie at or near their edges, and where its own levels pointed to a narrower gap. So a place that symmetry doesn't fix is usually taken from those bands, and is only rough.", "The change that spin–orbit coupling makes to the gap is from HSE06 made self-consistent with it.", "Coordinates of k are in the reciprocal axes of the conventional cell."], "structure": {"cell": {"a": 8.142, "c": 12.237}, "sites": [["Cs", "2b", 0, 0, 0], ["Rb", "2c", "1/3", "2/3", 0.25], ["Th", "2d", "2/3", "1/3", 0.25], ["Cl", "12i", 0.0539, 0.3991, 0.6266]], "relaxed_in": "r²SCAN+rVV10", "starting_structure": "a calculated one from the Alexandria database"}, "values": {"band_gap_eV": 6.62, "gap_type": "indirect", "valence_top_at": "near k = (0.67, −0.33, 0.33)", "conduction_bottom_at": "Γ", "least_direct_gap_eV": 6.67, "least_direct_gap_at": "Γ", "band_gap_with_spin_orbit_eV": 6.6, "least_direct_gap_with_spin_orbit_eV": 6.64}, "ground_state": {"method": "r²SCAN+rVV10", "program": "dft", "energy_above_hull_meV_per_atom": 87, "band_gap_eV": 5.3, "band_gap_with_spin_orbit_eV": 5.23, "magnetic_order": "none"}, "notes_on_the_results": {"on_the_method": {"known_error": "In our tests on 19 halides to which it gave over 6 eV, HSE06 was 2 eV narrower than the measured gap on average."}}, "run_times": {"this_property": ["HSE06 single point with band energies, 2 runs (18 atoms): 9 s (2×2×2 k-mesh, bands at 1 k-point) and 29 s (12 k-points, bands at 2 k-points) on 16 vCPUs.", "HSE06+SOC single point with band energies (18 atoms, 2×2×2 k-mesh, bands at 1 k-point): 83 s on 32 vCPUs (Intel Xeon).", "Together these used 54 vCPU-minutes."]}}